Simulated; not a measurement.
{"material": "amorphous SiO₂/largely crystalline HfO₂ with an oxide layer of 75% V and 25% Sr", "family": "dipole layers between amorphous silica and largely crystalline hafnia", "design": {"dopant": "V", "codopant": "Sr", "share": 25}, "added_cations_1e14_per_cm2": {"Sr": 1.81, "V": 5.44}, "method": "Learned potentials made this structure. NEP89 quenched the two films, and PET-MAD relaxed them, and then, with every mass set to 25 u, melted the middle of the stack at 5000 K, held it at 3200 K for 4.5 ps, cooled it to 1400 K in 9 ps and then to 100 K, and relaxed it. r²SCAN at 500 eV (PAW, Γ point, dipole correction) then relaxed it for up to 12 steps, towards 0.12 eV/Å. Atoms tagged 0 stayed where the potentials put them, and those tagged 2 moved as one body. The undoped stacks' and crystalline oxides' values were calculated beforehand in the DFT code, with the same PAW files. A threshold shift is the vacuum step of a blank, which is the same stack with a layer of HfO₂, less this stack's.", "check_against_measurements": "This method missed its check: for six elements, differences between mean shifts were 0.32 V off, where 0.25 was allowed and predicting no change gives 0.44. That supports a large change's direction, and not its size. The other quantities are unchecked. Measured with Sr alone, in other stacks: the most negative of five caps of unknown dose (Kirsch et al., Applied Physics Letters, 2008), whose shifts were 0.25 to 0.6 V in size (Sivasubramani et al., VLSI Symposium 2007). No measured shift was compared for V.", "limits": "There is no silicon channel, gate metal or fixed charge, and the layer was put at the interface by hand. The potentials have no explicit long-range electrostatics. PET-MAD's energies favour large dipoles more than r²SCAN's do, so it probably exaggerates differences between layers. The slab's free faces can set its gap. The melt's height is fixed by an assumed volume for each oxide, which the added thickness mostly repeats.", "note": "This is one small glass. Its step scatters from glass to glass by 0.6 to 1.2 V, depending on the layer, so only the mean of many is a prediction. A state's shares are as the DFT code divides it among the atoms, and another division would give other shares.", "zero_of_the_shifts": "The blank only adds HfO₂ to HfO₂, which should shift nothing, yet its vacuum step lies 0.26 ± 0.05 V from that of the stack with no layer, for an unknown cause. So the zero of these shifts is unsure by about that much, and those from the blank were mostly more negative than the measured ones.", "threshold_shift_of_all_cells_V": {"mean": -0.378, "standard_error": 0.071, "cells": 126, "mean_from_the_stack_with_no_layer": -0.111}, "r2SCAN": {"vacuum_step_hafnia_less_silica_eV": -1.659, "slab_gap_eV": 2.49, "highest_filled_state_shares": {"Si": 0.02, "O": 0.94, "Hf": 0.02, "Sr": 0.0, "V": 0.02}, "lowest_empty_state_shares": {"Si": 0.0, "O": 0.26, "Hf": 0.03, "Sr": 0.0, "V": 0.71}, "threshold_shift_V": -0.173, "largest_force_left_eV_per_angstrom": 0.118, "dopants": {"Sr": {"effective_coordination_number": 5.61, "oxygen_bond_angstrom": 2.586, "share_of_its_oxygens_on_Si": 0.23, "share_of_its_oxygens_on_Hf": 0.54}, "V": {"effective_coordination_number": 4.03, "oxygen_bond_angstrom": 1.734, "share_of_its_oxygens_on_Si": 0.24, "share_of_its_oxygens_on_Hf": 0.6}}, "Si_O_Si_bridges": 44, "oxygens_on_one_Si": 8, "O_O_bonds": 0}, "structure_from_the_learned_potentials": {"cell_angstrom": [10.5, 10.5, 30.0], "elements": "Si O O O O Si O Si O O O O O O O O Si O O O O Si Si O Si Si Si Si O O O O O O O O O Si O O O Si Si O O O Si O Si Si Si Si O O Si O O O O O O O Si Si O O Si Si O Si O O Hf O O O Hf O O Hf O Hf Hf Hf O O O Hf Hf Hf O O O O O O O O O O O Hf O Hf Hf O O O Hf Hf O Hf O Hf O O O O O Hf Hf O O O O O Hf O O O O Hf Hf O Hf O O O O O O O Hf Hf Sr V V V O V O Sr O V O O O O O O O O O O V O O O O", "tags": "1111100110011010000000000111011101111111110010011001101101101011000000012121111111212112121212121221222211211111112122222122211122122111222212221111111111111111111111111", "positions_angstrom": [[1.513, 9.731, 11.636], [7.912, 2.069, 13.513], [8.744, 2.211, 15.941], [1.201, 5.166, 12.521], [4.183, 0.226, 10.439], [8.188, 0.898, 6.893], [1.486, 5.811, 5.244], [4.916, 0.685, 11.831], [0.115, 9.028, 12.052], [5.612, 6.841, 7.241], [10.018, 4.666, 8.504], [8.161, 3.446, 10.107], [9.615, 6.15, 13.751], [2.063, 1.444, 7.864], [8.858, 9.27, 10.267], [3.98, 1.221, 5.916], [5.26, 0.381, 6.486], [0.76, 6.857, 7.56], [5.217, 0.581, 8.087], [10.128, 4.132, 5.997], [8.543, 2.496, 7.22], [6.962, 6.324, 8.039], [1.515, 7.2, 6.154], [6.756, 0.891, 6.081], [4.861, 9.972, 9.195], [1.498, 4.514, 11.078], [9.573, 2.591, 10.308], [9.268, 2.206, 14.382], [9.312, 0.175, 5.919], [4.235, 2.034, 12.368], [7.745, 5.144, 12.033], [2.984, 3.909, 11.055], [3.102, 7.544, 6.367], [3.234, 10.483, 14.864], [9.136, 1.439, 11.341], [1.852, 0.416, 12.729], [6.244, 9.344, 9.779], [0.274, 5.048, 13.813], [1.432, 10.403, 10.147], [10.293, 1.75, 9.106], [6.681, 5.547, 9.467], [7.88, 1.032, 12.267], [1.259, 4.335, 5.958], [4.125, 8.691, 8.502], [1.448, 5.633, 9.894], [7.865, 5.227, 7.174], [2.407, 1.551, 6.234], [8.302, 7.602, 12.097], [8.162, 6.331, 13.036], [0.943, 5.465, 8.381], [9.067, 4.085, 7.253], [7.718, 9.163, 9.16], [4.805, 9.992, 12.892], [0.387, 9.993, 7.783], [9.033, 8.996, 11.831], [3.928, 4.348, 13.486], [1.448, 0.438, 5.538], [8.219, 10.037, 12.763], [5.619, 3.973, 11.262], [7.754, 7.709, 8.472], [9.958, 3.669, 14.172], [8.077, 10.421, 8.238], [7.041, 4.521, 10.691], [4.235, 3.62, 12.071], [0.643, 8.482, 5.601], [5.111, 9.277, 6.162], [0.287, 9.986, 6.16], [4.492, 8.036, 7.045], [2.027, 2.975, 5.5], [0.948, 0.635, 8.785], [1.867, 4.512, 7.461], [0.278, 3.464, 10.931], [8.504, 9.749, 23.217], [1.086, 7.529, 17.293], [4.623, 9.742, 24.703], [1.23, 5.248, 15.096], [7.487, 2.952, 19.653], [6.636, 4.828, 20.091], [6.584, 8.098, 16.606], [2.17, 6.64, 18.599], [2.102, 3.377, 16.997], [4.632, 8.116, 20.47], [0.67, 0.988, 24.314], [0.493, 8.735, 15.835], [7.389, 1.0, 22.934], [9.051, 6.253, 20.885], [8.922, 8.061, 18.942], [5.921, 0.995, 24.328], [7.766, 6.257, 18.977], [3.261, 6.233, 23.223], [0.754, 2.58, 20.568], [1.814, 9.735, 24.742], [1.045, 0.089, 16.084], [4.624, 6.237, 24.705], [6.522, 7.693, 19.806], [1.816, 6.232, 24.742], [0.436, 1.626, 18.367], [7.069, 6.249, 24.756], [1.819, 2.734, 24.741], [1.204, 4.779, 19.187], [4.674, 4.492, 22.74], [0.672, 7.986, 24.319], [4.67, 0.99, 22.742], [0.671, 4.485, 24.317], [2.2, 2.818, 18.873], [3.497, 9.698, 21.133], [4.627, 2.744, 24.697], [3.9, 6.207, 20.938], [2.949, 4.141, 15.233], [10.08, 8.188, 20.637], [4.205, 7.987, 14.473], [4.362, 0.958, 20.534], [8.571, 1.073, 19.554], [10.195, 4.457, 20.618], [9.916, 1.0, 22.73], [3.375, 2.83, 21.036], [9.921, 7.994, 22.735], [4.674, 7.985, 22.745], [9.874, 9.749, 24.688], [5.92, 4.495, 24.33], [8.507, 6.248, 23.223], [3.709, 7.928, 18.738], [7.392, 7.997, 22.937], [7.07, 2.746, 24.75], [7.066, 9.746, 24.747], [8.473, 9.487, 21.131], [4.79, 4.354, 20.709], [8.938, 4.405, 18.971], [2.143, 0.985, 22.926], [9.875, 6.243, 24.696], [8.79, 3.047, 21.149], [8.505, 2.749, 23.219], [3.26, 9.736, 23.224], [0.383, 10.127, 20.175], [7.553, 9.576, 19.383], [3.98, 4.163, 18.836], [9.918, 4.497, 22.734], [2.147, 7.984, 22.933], [7.391, 4.502, 22.939], [2.143, 4.485, 22.928], [5.844, 2.424, 20.594], [9.877, 2.745, 24.69], [5.922, 7.992, 24.332], [3.259, 2.737, 23.22], [4.575, 9.602, 16.756], [3.39, 9.074, 13.628], [1.655, 0.803, 14.485], [10.325, 1.188, 19.875], [1.637, 8.57, 14.347], [7.802, 7.328, 15.839], [9.022, 8.478, 15.471], [10.214, 4.151, 16.861], [6.774, 2.542, 17.813], [4.72, 4.878, 17.365], [3.389, 1.222, 18.849], [1.226, 7.258, 20.205], [5.642, 10.072, 19.739], [2.095, 2.419, 14.579], [8.517, 6.195, 16.962], [6.47, 1.076, 11.517], [7.194, 6.577, 14.329], [4.848, 3.802, 16.107], [3.402, 5.816, 16.809], [6.007, 1.017, 15.718], [7.269, 1.368, 16.657], [6.102, 5.723, 17.763], [7.566, 10.405, 17.493], [10.324, 1.053, 14.125], [2.706, 8.665, 11.943]]}, "structure_after_r2SCAN": {"cell_angstrom": [10.5, 10.5, 30.0], "elements": "Si O O O O Si O Si O O O O O O O O Si O O O O Si Si O Si Si Si Si O O O O O O O O O Si O O O Si Si O O O Si O Si Si Si Si O O Si O O O O O O O Si Si O O Si Si O Si O O Hf O O O Hf O O Hf O Hf Hf Hf O O O Hf Hf Hf O O O O O O O O O O O Hf O Hf Hf O O O Hf Hf O Hf O Hf O O O O O Hf Hf O O O O O Hf O O O O Hf Hf O Hf O O O O O O O Hf Hf Sr V V V O V O Sr O V O O O O O O O O O O V O O O O", "tags": "1111100110011010000000000111011101111111110010011001101101101011000000012121111111212112121212121221222211211111112122222122211122122111222212221111111111111111111111111", "positions_angstrom": [[1.598, 9.782, 11.633], [8.084, 2.009, 13.599], [8.992, 2.256, 15.982], [1.309, 5.188, 12.49], [4.236, 0.258, 10.45], [8.188, 0.898, 6.893], [1.486, 5.811, 5.244], [5.003, 0.695, 11.83], [0.2, 9.087, 12.045], [5.612, 6.841, 7.241], [10.018, 4.666, 8.504], [8.21, 3.445, 10.119], [9.714, 6.06, 13.785], [2.063, 1.444, 7.864], [8.878, 9.262, 10.265], [3.98, 1.221, 5.916], [5.26, 0.381, 6.486], [0.76, 6.857, 7.56], [5.217, 0.581, 8.087], [10.128, 4.132, 5.997], [8.543, 2.496, 7.22], [6.962, 6.324, 8.039], [1.515, 7.2, 6.154], [6.756, 0.891, 6.081], [4.861, 9.972, 9.195], [1.569, 4.503, 11.057], [9.617, 2.594, 10.324], [9.477, 2.175, 14.408], [9.312, 0.175, 5.919], [4.319, 2.032, 12.392], [7.79, 5.138, 12.049], [3.044, 3.873, 11.053], [3.102, 7.544, 6.367], [3.42, 10.442, 14.819], [9.214, 1.451, 11.378], [2.006, 0.434, 12.736], [6.252, 9.347, 9.779], [0.437, 5.029, 13.81], [1.489, 10.439, 10.142], [10.292, 1.744, 9.108], [6.718, 5.55, 9.476], [7.977, 1.019, 12.314], [1.259, 4.335, 5.958], [4.125, 8.691, 8.502], [1.495, 5.621, 9.879], [7.865, 5.227, 7.174], [2.407, 1.551, 6.234], [8.49, 7.554, 12.097], [8.282, 6.3, 13.044], [0.943, 5.465, 8.381], [9.067, 4.085, 7.253], [7.728, 9.163, 9.163], [4.913, 9.969, 12.858], [0.387, 9.993, 7.783], [9.122, 8.99, 11.82], [4.044, 4.364, 13.468], [1.448, 0.438, 5.538], [8.29, 10.005, 12.765], [5.678, 3.955, 11.241], [7.754, 7.709, 8.472], [10.19, 3.615, 14.155], [8.077, 10.421, 8.238], [7.093, 4.524, 10.693], [4.307, 3.61, 12.058], [0.643, 8.482, 5.601], [5.111, 9.277, 6.162], [0.287, 9.986, 6.16], [4.492, 8.036, 7.045], [2.027, 2.975, 5.5], [0.948, 0.635, 8.785], [1.867, 4.512, 7.461], [0.336, 3.467, 10.926], [8.955, 10.124, 23.305], [1.403, 7.672, 17.348], [5.075, 10.117, 24.791], [1.414, 5.263, 15.077], [7.866, 3.294, 19.725], [7.027, 5.186, 20.152], [6.86, 8.279, 16.526], [2.554, 6.919, 18.683], [2.425, 3.681, 17.112], [4.999, 8.49, 20.531], [1.121, 1.362, 24.402], [0.704, 8.788, 15.873], [7.84, 1.375, 23.022], [9.474, 6.605, 20.983], [9.293, 8.367, 19.012], [6.372, 1.37, 24.415], [8.112, 6.573, 18.986], [3.712, 6.608, 23.311], [1.143, 2.907, 20.666], [2.266, 10.11, 24.829], [1.296, 0.132, 16.118], [5.075, 6.611, 24.792], [6.874, 8.026, 19.809], [2.267, 6.607, 24.829], [0.769, 2.036, 18.436], [7.52, 6.623, 24.843], [2.27, 3.108, 24.828], [1.605, 5.12, 19.359], [5.125, 4.867, 22.827], [1.123, 8.36, 24.406], [5.121, 1.365, 22.83], [1.122, 4.86, 24.405], [2.57, 3.166, 19.012], [3.878, 10.066, 21.22], [5.078, 3.119, 24.784], [4.292, 6.581, 21.049], [3.181, 4.233, 15.266], [10.462, 8.513, 20.706], [4.348, 7.896, 14.311], [4.764, 1.322, 20.644], [8.931, 1.409, 19.593], [10.566, 4.807, 20.707], [10.368, 1.374, 22.818], [3.778, 3.215, 21.133], [10.372, 8.368, 22.822], [5.125, 8.359, 22.833], [10.325, 10.123, 24.776], [6.372, 4.87, 24.417], [8.958, 6.623, 23.31], [4.089, 8.245, 18.795], [7.843, 8.371, 23.025], [7.521, 3.121, 24.837], [7.518, 10.121, 24.834], [8.899, 9.843, 21.211], [5.177, 4.733, 20.783], [9.319, 4.741, 19.044], [2.594, 1.36, 23.014], [10.326, 6.618, 24.784], [9.194, 3.364, 21.22], [8.956, 3.124, 23.306], [3.711, 10.111, 23.312], [0.75, 10.494, 20.208], [7.928, 9.882, 19.49], [4.302, 4.588, 18.92], [10.37, 4.872, 22.821], [2.598, 8.358, 23.021], [7.842, 4.876, 23.026], [2.594, 4.859, 23.016], [6.233, 2.81, 20.684], [10.328, 3.12, 24.778], [6.374, 8.367, 24.42], [3.71, 3.111, 23.307], [4.84, 9.66, 16.636], [3.506, 9.021, 13.554], [1.874, 0.826, 14.518], [10.676, 1.548, 19.953], [1.796, 8.572, 14.366], [8.045, 7.441, 15.788], [9.264, 8.556, 15.345], [10.48, 4.205, 16.903], [7.131, 2.837, 17.898], [5.012, 5.173, 17.363], [3.775, 1.603, 18.977], [1.642, 7.675, 20.241], [6.064, 10.416, 19.968], [2.343, 2.433, 14.736], [8.823, 6.425, 16.987], [6.563, 1.1, 11.57], [7.35, 6.614, 14.351], [5.093, 4.028, 16.145], [3.732, 6.14, 16.807], [6.175, 1.247, 15.882], [7.484, 1.585, 16.766], [6.429, 5.965, 17.781], [7.794, 10.619, 17.586], [10.529, 1.015, 14.164], [2.77, 8.671, 11.896]]}, "run_times": ["melt and quench of 2 cells with the learned potential PET-MAD, 64 runs (169 atoms): 2,301 to 7,429 s each on 4 vCPUs (AMD EPYC, Intel Xeon).", "r²SCAN relaxation, 128 runs (169 atoms): 111 to 795 s each on 16 vCPUs (AMD EPYC, Intel Xeon).", "HSE06 single point, 4 runs (169 atoms): 723 to 1,147 s each on 16 vCPUs (AMD EPYC, Intel Xeon)."]}